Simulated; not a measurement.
{"formula": "BaTaO2N", "space_group": "P4/mmm", "property": "shifts of the vibrations at Γ with pressure", "method": {"name": "harmonic modes at Γ, from force constants by perturbation theory in r²SCAN, in cells with 2% less and more volume, with the shape and atoms relaxed", "program": "The DFT code, with our own scripts for the modes and their slopes", "known_error": "In our tests on 14 insulators without moments, half of 62 measured slopes, all under 10 cm⁻¹ per GPa, were met within 0.4, and nine in ten within 1.1."}, "notes": ["A Grüneisen parameter is −d ln ν/d ln V, and a slope is that times the frequency over the bulk modulus, both at zero pressure and 0 K.", "A line whose frequency is imaginary or zero is given no shift.", "In our tests, two codes' Grüneisen parameters differed by up to 0.15 for lines above 170 cm⁻¹, and mostly by up to 0.4 for those from 90 to 150, and none under 90 was compared. For a line near 90 cm⁻¹ that pressure softens fast, they were −5.9 and −4.4.", "Polar modes are taken at their transverse frequencies.", "A negative frequency is an imaginary one.", "The values leave out spin–orbit coupling."], "caution": "Some of these results are doubtful; see the notes after them.", "values": {"highest_mode_slope_cm-1_per_GPa": null, "highest_mode_gruneisen_parameter": null, "least_gruneisen_parameter_of_modes_from_50_cm-1": null, "modes": [{"frequency_cm-1": -312, "symmetry": "A2u", "allowed_in": "infrared", "gruneisen_parameter": null, "slope_cm-1_per_GPa": null, "kinetic_energy_and_motion": "N 46%, O 31%, Ta 23%; stretches Ta–N"}, {"frequency_cm-1": -152, "symmetry": "Eu", "allowed_in": "infrared", "gruneisen_parameter": null, "slope_cm-1_per_GPa": null, "kinetic_energy_and_motion": "N 47%, O 33%, Ta 20%; stretches Ta–O"}, {"frequency_cm-1": 135, "symmetry": "Eu", "allowed_in": "infrared", "gruneisen_parameter": null, "slope_cm-1_per_GPa": null, "kinetic_energy_and_motion": "Ba 62%, Ta 27%"}, {"frequency_cm-1": 144, "symmetry": "A2u", "allowed_in": "infrared", "gruneisen_parameter": null, "slope_cm-1_per_GPa": null, "kinetic_energy_and_motion": "Ba 62%, Ta 26%"}, {"frequency_cm-1": 236, "symmetry": "Eu", "allowed_in": "infrared", "gruneisen_parameter": null, "slope_cm-1_per_GPa": null, "kinetic_energy_and_motion": "O 72%, N 24%"}, {"frequency_cm-1": 301, "symmetry": "B2u", "allowed_in": "neither Raman nor infrared", "gruneisen_parameter": null, "slope_cm-1_per_GPa": null, "kinetic_energy_and_motion": "O 100%"}, {"frequency_cm-1": 504, "symmetry": "A2u", "allowed_in": "infrared", "gruneisen_parameter": null, "slope_cm-1_per_GPa": null, "kinetic_energy_and_motion": "O 52%, N 46%; stretches Ta–N"}, {"frequency_cm-1": 523, "symmetry": "Eu", "allowed_in": "infrared", "gruneisen_parameter": null, "slope_cm-1_per_GPa": null, "kinetic_energy_and_motion": "O 77%, N 23%; stretches Ta–O"}], "bulk_modulus_GPa": 204, "percent_change_of_axes_for_1_percent_of_volume": {"a": 0.35, "c": 0.29}}, "structure": {"cell": {"a": 4.101, "c": 4.104}, "sites": [["Ba", "1a", 0, 0, 0], ["Ta", "1d", 0.5, 0.5, 0.5], ["O", "2e", 0, 0.5, 0.5], ["N", "1c", 0.5, 0.5, 0]], "relaxed_in": "r²SCAN", "starting_structure": "a calculated one from the Materials Project"}, "ground_state": {"method": "r²SCAN", "program": "dft", "energy_above_hull_meV_per_atom": 76, "magnetic_order": "none"}, "notes_on_the_results": {"notes": ["An imaginary frequency means that in r²SCAN the crystal would distort along that vibration. Moving the atoms along the vibration at 312i cm⁻¹ would lower the space group to P4mm.", "No shift counts as a value, since the structure is unstable as calculated.", "Its harmonic spectrum, by frozen waves, has a mode of 311i cm⁻¹ at Γ, so the crystal may distort at 0 K, and all of this is for the undistorted structure.", "The remaining notes are on the crystal's structure and ground state.", "The crystal lies 76 meV per atom above another structure of this formula, one from our own calculations in space group P3_121.", "At its size, the gap in r²SCAN is typically 20 to 40% too narrow, by our tests, and can be under half the real one."]}, "run_times": {"this_property": ["r²SCAN relaxation in a fixed cell, 5 runs (5 atoms, 588 k-points, 1 step): 8 to 12 s each on 4 vCPUs (AMD EPYC), summing to 46 s.", "r²SCAN DFPT Γ-point phonons with their ground state, 3 runs (5 atoms, 588 k-points): 7 to 17 s each on 16 vCPUs, summing to 40 s.", "Together these used 14 vCPU-minutes."]}}